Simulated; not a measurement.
{"formula": "KSrCoH6", "space_group": "F-43m", "property": "point defect", "of": {"defect": "La on Sr's site"}, "method": {"name": "r²SCAN supercell at one k-point, searched from several starting structures in PBEsol, corrected for its size, and set against HSE06's band edges", "program": "VASP 6.6.1, with our DFT code for the band edges and the permittivity, and pydefect 0.10.1 for the correction"}, "notes": ["Only the nearest neighbours are listed, so longer bonds may be left out. HSE06 may make the gap of a non-magnetic compound of Co far too wide, as it does pyrite's by over 1 eV, so levels may lie nearer one edge or both than is given. The edges' error also passes into the formation energies of charged states, and of those with a shallow or localised carrier.", "The remaining notes are on the crystal's structure and ground state.", "The gap in r²SCAN is typically 20 to 30% too narrow, by our tests."], "caution": "Some of these results are doubtful; see the notes after them.", "structure": {"cell": {"a": 7.536}, "sites": [["K", "4a", 0, 0, 0], ["Sr", "4b", 0.5, 0.5, 0.5], ["Co", "4c", 0.25, 0.25, 0.25], ["H", "24g", 0.0448, 0.25, 0.25]], "relaxed_in": "r²SCAN", "starting_structure": "a calculated one, made by putting other elements into a structure from the Materials Project or the Crystallography Open Database and relaxing it with the learned potential PET-OMat"}, "values": {"host_band_gap_eV": 4.38, "stable_charges": [1, 0], "further_charges_may_be_stable": true, "transition_levels": [{"charges": "+1/0", "above_valence_band_eV": null, "below_conduction_band_eV": null}], "formation_energy_with_fermi_level_at_valence_band_top_eV": {"+1": -3.07, "0": null}, "formation_energy_with_fermi_level_in_mid_gap_eV": -0.88, "growth_for_these_energies": {"chemical_potentials_from_elements_at_0_K_eV": {"La": -1.18, "Sr": -0.96}, "in_equilibrium_with": ["elemental Co", "solid KH from the Materials Project", "solid La₂H₅ from the Materials Project", "solid Sr₂CoH₆ (structure by analogy)"]}, "unpaired_electrons": {"+1": 0, "0": 1}}, "ground_state": {"method": "r²SCAN", "program": "our DFT code", "energy_above_hull_meV_per_atom": 0, "magnetic_order": "none"}, "notes_on_the_results": {"notes": ["Charges from +1 to −3 were calculated, in a supercell of 72 atoms whose images lie 10.7 Å apart. There, at one mean-value k-point, away from Γ, VASP relaxed 19 defect structures with PBEsol, and then, with r²SCAN, the best at each charge that the defect held. A relaxation stops, often at its first step in the second functional, once it is predicted to gain under 4 meV more in the first or 8 meV in the second, and that gain is counted. One that runs out of steps may have up to 50 meV left. The size correction (after Kumagai and Oba) uses a static permittivity of 7.7.", "Aligned by the mean electrostatic potential, HSE06's valence-band top lies 1.50 eV below r²SCAN's, and its conduction-band bottom 0.50 eV above r²SCAN's, whose gap is 2.37 eV with the supercell's settings. Unless it is said below, a deep level stays put while those edges move, so its depth changes by that edge's shift.", "It isn't known whether the defect can turn negative.", "At a charge of +1, it has 12 H at 2.60 Å and 4 Co at 3.17 Å, where Sr had 12 H at 2.69 Å and 4 Co at 3.26 Å. At a charge of 0 the defect has the localised electron. 41% of its orbital is on one Co, with 11% on one La and 18% in all on two more Co, up to 5.2 Å away. The first Co's 6 bonds to H, of 1.55 Å, lengthen by between 0.02 and 0.08 Å.", "By these energies the crystal can't form from H₂ at 1000 K and 1 bar (−0.71 eV for H), so the growth that needs the least of that gas is taken, whether or not it is the best.", "The following capture's numbers are only for information, and aren't settled, since the energy of one of its two charges isn't. At a charge of 0 the defect can capture a hole from the valence-band top, which frees 3.65 eV. The atoms then move, by 1.8 amu^½ Å in mass-weighted distance, and give 0.54 eV to phonons, so the emission peaks at 3.11 eV. Of that relaxation, 0.34 eV is the correction for the cell's size, mostly for the ions' polarisation beyond it. The motion and its forces are only those within the cell. By the forces that set off that motion, the phonons' mean energy is 143 meV, and so the Huang–Rhys factor is 3.8. That makes the band 0.66 eV wide at half its height in the cold, and 0.66 eV at 300 K. The two states' parabolas cross 4.4 eV up, which is the classical barrier to capture without light. Any error in HSE06's gap passes into these energies.", "Where La has a partly filled d or f shell, its levels are less sure, since r²SCAN misplaces such a shell. At a charge of −1 the extra electrons spread widely from each of the search's usual starting structures that settled in PBEsol, whose conduction band lies too low. So four distorted starting structures were relaxed again at a k-point where that band lies 0.22 eV higher. None gave a settled structure with those electrons localised in the gap. A DX centre isn't ruled out.", "At a charge of 0 the electron is loosely trapped. In our tests such ones came out up to 1.1 eV deeper than in HSE06, so that charge's energy and levels aren't settled.", "These numbers aren't settled, and are only for information. With the Fermi level at the valence-band top, the formation energy came out at 0.59 eV at a charge of 0. A localised carrier's energy is from an orbital of the distorted cell without it, and moves with its band edge from r²SCAN to HSE06. Counted from the valence-band top, the runs put the level (+1/0) at 3.65 eV.", "With the Fermi level less than 3.07 eV above the valence-band top its energy is below zero, so it would form until it had pushed the Fermi level back."], "on_the_method": {"known_error": "Twenty donors' levels were 0.15 eV from measured ones on average, but the seven deeper than 0.1 eV were 0.4 off and the worst 1.4; formation energies were 0.5 eV off for Schottky and Frenkel pairs, nearly all in halides, and a like calculation of neutral oxygen vacancies was 0.8 eV off."}}, "run_times": {"this_property": ["Our DFT code, r²SCAN single point (9 atoms, 5×5×5 k-mesh): 6 s on 4 vCPUs (Intel Xeon).", "Our DFT code, HSE06 single point with band energies (9 atoms, 5×5×5 k-mesh, bands at 2 k-points): 15 s on 16 vCPUs (Intel Xeon).", "Our DFT code, r²SCAN single point with band energies (9 atoms, 6×6×6 k-mesh, bands at 4 k-points): 9 s on 4 vCPUs (Intel Xeon).", "Our DFT code, r²SCAN DFPT Γ-point phonons, permittivity and Born charges with their ground state (9 atoms, 5×5×5 k-mesh, further k-points of its own for the field's response): 47 s on 4 vCPUs (Intel Xeon).", "pydefect, finite-size charge corrections, 22 runs: 2 to 3 s each on 4 vCPUs (AMD EPYC), summing to 47 s.", "Its runs, timed or not, include those on the perfect crystal, and any on an element, but not those behind its hull of competing phases."]}}